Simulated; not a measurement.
{"formula": "As2Te2Se", "space_group": "R-3m", "property": "surface energy and band edges", "of": {"face": "(0 1 -1 8)", "termination": "Te, with As at 0.26 Å beneath it as cut"}, "method": {"name": "r²SCAN+rVV10 on a slab, with HSE06 for the band edges that are marked so", "program": "dft", "known_error": "In our tests on ten faces, ionisation energies were on average 0.4 eV off in HSE06 and 0.8 in r²SCAN, and up to 1.1 and 1.7 too low (MgO), and seven faces' affinities 0.3 and 0.4 eV off on average, and up to 0.9 and 1.2; the surface energy is untested."}, "notes": ["The band edges are the crystal's own, and leave out the face's states in the gap.", "Layers, chains or molecules can stay where the learned potential left them, with forces under the limit, so the outer atoms' moves are unsure.", "The cut breaks 3.8 As–Se (2.83 Å) and 3.8 As–Te (2.80 Å) bonds per nm², for the two new faces together.", "The slab is bare and stoichiometric. A learned potential (PET-OMat) chose its cut and starting positions, from which r²SCAN+rVV10 relaxed it, with its middle held. A reconstruction may have been missed.", "The remaining notes are on the crystal's structure and ground state.", "Without spin–orbit coupling, a narrow gap in r²SCAN+rVV10 of a compound of Sb, Te, Hg or Tl can be too wide as well as too narrow.", "With spin–orbit coupling a gap in r²SCAN+rVV10 is usually too narrow, so it needn't be nearer the real one than the gap without."], "values": {"surface_energy_J_per_m2": 0.31, "ionisation_energy_eV": 5.01, "electron_affinity_eV": 4.41, "ionisation_energy_hse06_eV": 5.09, "electron_affinity_hse06_eV": 4.27, "gap_at_face_eV": 0.38, "filled_surface_states_above_valence_top_eV": 0.22, "tensile_surface_stress_averaged_over_directions_N_per_m": 0.1, "outer_atoms_move_out_from_slab_middle_A": {"Te": -0.01}}, "structure": {"cell": {"a": 3.954, "c": 29.543}, "sites": [["As", "6c", 0, 0, 0.3898], ["Te", "6c", 0, 0, 0.2221], ["Se", "3a", 0, 0, 0]], "relaxed_in": "r²SCAN+rVV10", "starting_structure": "a calculated one, made by putting other elements into a structure from the Materials Project or the Crystallography Open Database and relaxing it with the learned potential PET-OMat", "slab": {"atoms": 40, "thickness_A": 20.1, "surface_cell": {"a": 3.95, "b": 13.43, "gamma": 90.0}}}, "ground_state": {"method": "r²SCAN+rVV10", "program": "dft", "energy_above_hull_meV_per_atom": 2, "magnetic_order": "none"}, "notes_on_the_results": {"notes": ["The values leave out spin–orbit coupling, which takes the crystal's gap from 0.60 to 0.42 eV, and can move both band edges."]}, "run_times": {"this_property": ["The learned potential PET-OMat, first guess at the structure, which DFT may not use (5 atoms): 8 s on 4 vCPUs (Intel Xeon).", "The learned potential PET-OMat, screening and relaxations of candidate slabs, 3 runs (at most 128 atoms): from 36 s (1 face) to 77 s (14 faces) on 16 vCPUs, summing to 2.8 min.", "r²SCAN+rVV10 relaxation in a fixed cell (10 atoms, 36 k-points, cell with vacuum, 5 steps): 17 s on 4 vCPUs (Intel Xeon Platinum 8488C).", "r²SCAN+rVV10 relaxation in a fixed cell, 4 runs (cell with vacuum): from 8 s (15 atoms, 36 k-points, 2 steps) to 74 s (30 atoms, 12 k-points, 10 steps) on 16 vCPUs (AMD EPYC), summing to 3.0 min.", "r²SCAN+rVV10 single point, 6 runs: from 7 s (10 atoms, 64 k-points, cell with vacuum) to 20 s (5 atoms, 336 k-points) on 4 vCPUs, summing to 75 s.", "r²SCAN+rVV10 single point, 4 runs (cell with vacuum): from 14 s (30 atoms, 10 k-points) to 29 s (40 atoms, 24 k-points) on 16 vCPUs (AMD EPYC), summing to 85 s.", "r²SCAN+rVV10 single point with band energies, 2 runs (cell with vacuum): 9 s (15 atoms, 64 k-points, bands at 16 k-points) and 48 s (40 atoms, 24 k-points, bands at 21 k-points) on 16 vCPUs (AMD EPYC).", "r²SCAN+rVV10 single point with band energies, 2 runs (5 atoms, bands at 1 k-point): 6 s (121 k-points) and 6 s (169 k-points) on 4 vCPUs (AMD EPYC).", "HSE06 single point with band energies (5 atoms, 121 k-points, bands at 9 k-points): 19 s on 16 vCPUs (AMD EPYC).", "HSE06 single point, 2 runs (cell with vacuum): 39 s (10 atoms, 25 k-points) and 45 min (30 atoms, 10 k-points) on 16 vCPUs (AMD EPYC).", "Together these used 15 vCPU-hours.", "These runs were for 3 cuts of its faces together."]}}